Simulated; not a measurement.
{"formula": "PuHF", "space_group": "P4/nmm", "property": "magnetic ground state among collinear orders", "method": {"name": "r²SCAN", "program": "dft", "known_error": "On compounds of Ce, Yb and the actinides in our tests, it told rightly whether a magnet has a net moment or is an antiferromagnet in 29 of 41, and gave moments to 30 of 43 that have no magnetic order."}, "notes": ["The moments are spins alone, and a site's is that within a sphere whose radius is about 0.4 of its atom's shortest bond.", "The values with spin–orbit coupling rest on a further run, with no atom moved and the spins started along c. All the others leave it out. A small change in an actinide's spin doesn't show that the coupling matters little.", "The polarisation is averaged over about 0.1 eV.", "A partly filled 5f shell has several states in r²SCAN, and a calculation can end in one that is up to 0.1 eV per atom above the lowest, with another gap and another ranking of the magnetic orders. In our tests, r²SCAN's volumes for metals with moments on plutonium ran from 6% too small to 10% too large.", "The moments on plutonium are the spins alone, without the orbital moment, which opposes the spin and is usually as large or larger. The real moments on plutonium, and their order, may be quite different, and in many such metals they vanish. With five 5f electrons plutonium's real moment is about 1 μB at most, and with six it is zero, so a larger spin here doesn't mean a larger real moment.", "DFT can miss strong correlation in the 5f bands of plutonium, so the real states at the Fermi level may be quite different.", "Without a U, r²SCAN can turn an insulating oxide or halide with moments into a metal.", "r²SCAN can give a metal moments that are too large, or that the real one lacks, and can choose the wrong order."], "caution": "Some of these results are doubtful; see the notes after them.", "structure": {"origin_choice": 2, "cell": {"a": 3.894, "c": 5.787}, "sites": [["Pu", "2c", 0.25, 0.25, 0.2236], ["H", "2a", 0.75, 0.25, 0], ["F", "2b", 0.75, 0.25, 0.5]], "relaxed_in": "r²SCAN", "starting_structure": "a calculated one from the Alexandria database"}, "values": {"magnetic_order": "ferromagnetic", "kind_of_order_is_decided_in_this_method": false, "net_moment_μB_per_formula_unit": 5.96, "magnetisation_T": 1.58, "site_moments_μB": {"Pu": 4.7, "H": 0.04}, "spin_polarisation_at_fermi_level_percent": 86, "with_spin_orbit": {"sizes_of_spin_moments_μB": {"Pu": 4.51}, "net_spin_moment_μB_per_formula_unit": 5.79}, "without_it_on_the_same_k_points": {"sizes_of_spin_moments_μB": {"Pu": 4.7}, "net_spin_moment_μB_per_formula_unit": 5.97}, "list_of_orders": [{"order": "spins opposed in none of the Pu–Pu pairs at 3.78 Å and all at 4.22 Å", "energy_meV_per_magnetic_atom": -14.9}, {"order": "parallel spins", "energy_meV_per_magnetic_atom": 0}, {"order": "spins opposed in half of the Pu–Pu pairs at 3.78 Å, half at 4.22 Å and none at 5.77 Å", "energy_meV_per_magnetic_atom": 6.6}, {"order": "spins opposed in half of the Pu–Pu pairs at 3.78 Å, half at 4.22 Å and all at 5.77 Å", "energy_meV_per_magnetic_atom": 13.1}, {"order": "spins opposed in all of the Pu–Pu pairs at 3.78 Å and all at 4.22 Å", "energy_meV_per_magnetic_atom": 76}]}, "ground_state": {"method": "r²SCAN", "program": "dft", "energy_above_hull_meV_per_atom": 68}, "notes_on_the_results": {"notes": ["By their coarse meshes of k-points, the list's energies can be several meV off.", "The magnetic order is undecided, since the lowest states are too close to rank with confidence. One of them has opposed spins and no net moment, and the values are for another.", "This is the lowest state found from eight collinear starts. The list's distances and energies, per Pu, are from rougher runs with fewer k-points, on the structure to which parallel spins first relaxed. With the two compared states relaxed and with the full k-points, the best other state (spins opposed in half of the pairs at 3.78 Å, half at 4.22 Å and none at 5.77 Å) lies 0.2 meV per Pu higher. The list leaves out further states, from +58 up.", "Parallel spins gain 17.2 meV per Pu by a distortion that changes the crystal's symmetry, to which an opposed order led, and the comparison allows for that. Much of that gain may come from another filling of the f orbitals, and not from the atoms' moves.", "A distortion to a lower symmetry strains the crystal by up to 0.3% and shifts atoms by up to 0.04 Å, which is averaged out in the structure that is given.", "Spin–orbit coupling takes the ground state's density of states at the Fermi level from 0.53 to 0.28 per eV per atom. So large a change may come from a sharp peak, and is then unreliable."]}}